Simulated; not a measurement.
{"formula": "LaY2ScIn4", "space_group": "R-3m", "property": "orbital make-up of the electronic states", "method": {"name": "r²SCAN, with Löwdin's projections of the states", "program": "our DFT code", "known_error": "In our tests on 61 crystals, our DFT code and VASP agreed within 0.05 eV on a centre and 1 point on a share nine times in ten, but another choice of orbitals often changes a share by 10 to 60% of itself, and typically moves a centre by 0.1 eV, or by 0.3 for an early metal's d and 0.7 for a metal's p."}, "notes": ["Our DFT code projects the states on free atoms' orbitals, made orthogonal by Löwdin's method, and our own script averages over energy, so counts and shares are approximate.", "A shell's centre is the mean energy of the middle 80% of its filled states, over all its element's atoms, and its marks are the means around their 10% and 90% points. Its count includes its share of the bonds, so a formally empty shell has one too.", "Energies are from the Fermi level, and states are counted down to −12 eV, or −17 for La 5d, Y 4d, Sc 3d, In 5s and In 5p. A shell may have gaps between its marks, so its centre is a mean and needn't be a level. Weight in a distant band can pull a mark far out, and the centre too.", "Densities of states are of both spins, and are converged to about 5%, except beside narrow peaks and in dips. Those at the Fermi level are averaged over about 0.1 eV, so beside a steep edge they take in its tail.", "The rest of the states lies in shells that aren't named, such as most elements' outer s, or in no orbital, as between the atoms. Most metals' empty p shells aren't projected on, so their neighbours' counts and shares take in part of that weight.", "The d shells of La, Y and Sc are wide enough to take in part of the neighbours' states, so their weight in the filled states and at the Fermi level can be too high.", "The f shell of La is empty in the free atom, so its count is mixed in from other states, and its weight in the filled states and at the Fermi level depends much on the projection.", "These states are calculated without spin–orbit coupling, which would split In 5p."], "values": {"filled_shells": {"La 5d": {"electrons_per_atom": 2.4, "centre_eV": -1.99, "lower_mark_eV": -5.6, "upper_mark_eV": -0.3}, "La 4f": {"electrons_per_atom": 0.1, "centre_eV": -1.14, "lower_mark_eV": -3.4, "upper_mark_eV": -0.2}, "Y 4d": {"electrons_per_atom": 2.1, "centre_eV": -1.96, "lower_mark_eV": -5.6, "upper_mark_eV": -0.3}, "Sc 3d": {"electrons_per_atom": 1.8, "centre_eV": -1.46, "lower_mark_eV": -4.7, "upper_mark_eV": -0.2}, "In 5s": {"electrons_per_atom": 1.2, "centre_eV": -5.74, "lower_mark_eV": -7.2, "upper_mark_eV": -3.1}, "In 5p": {"electrons_per_atom": 2.2, "centre_eV": -2.1, "lower_mark_eV": -5.1, "upper_mark_eV": -0.6}}, "states_at_the_fermi_level_per_eV_per_atom": 0.59, "mean_states_per_eV_per_atom_in_ranges_from_the_fermi_level": {"−1.5 to 0 eV": 0.62, "−0.3 to 0 eV": 0.62, "0 to 0.3 eV": 0.51, "0 to 1.5 eV": 1.1}, "shares_at_the_fermi_level_percent": {"Y 4d": 31, "In 5p": 21, "Sc 3d": 21, "La 5d": 14, "In 5s": 5, "La 4f": 2, "the rest": 6}, "states_at_the_fermi_level_per_eV_per_atom_of_its_element": {"La 5d": 0.68, "La 4f": 0.093, "Y 4d": 0.74, "Sc 3d": 0.96, "In 5s": 0.057, "In 5p": 0.24}}, "structure": {"cell": {"a": 5.307, "c": 26.259}, "sites": [["La", "3a", 0, 0, 0], ["Y", "6c", 0, 0, 0.2487], ["Sc", "3b", 0, 0, 0.5], ["In", "6c", 0, 0, 0.1289], ["In", "6c", 0, 0, 0.3799]], "relaxed_in": "r²SCAN", "starting_structure": "a calculated one from the Alexandria database"}, "ground_state": {"method": "r²SCAN", "program": "our DFT code", "energy_above_hull_meV_per_atom": 67, "magnetic_order": "none"}, "notes_on_the_results": {"notes": ["Within 1.5 eV of the Fermi level the density of states, per eV and atom and averaged over about 0.1 eV, is highest (1.60) at +0.70 eV. Within 1.5 eV of the Fermi level it is lowest (0.50) at +0.15 eV."]}, "run_times": {"this_property": ["Our DFT code, r²SCAN single point with density of states (8 atoms, 8×8×8 k-mesh, 15×15×15 k-mesh for the density of states): 36 s on 16 vCPUs (AMD EPYC)."]}}